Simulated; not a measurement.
{"formula": "AgAl3As2Te2", "space_group": "P-4m2", "property": "phonon spectrum", "method": {"name": "harmonic phonons by finite displacements in r²SCAN+rVV10", "program": "The DFT code for the forces and phonopy 4.13 for the dynamical matrices, with our own scripts for the force constants, their interpolation and the sums", "known_error": "In our tests of r²SCAN on insulators without moments, the highest optical frequency at Γ, without any longitudinal shift, was typically 1.3% from the measured one (91 crystals) and the entropy at 298 K 1.2% (62), with nine in ten within about 6 and 4%, but one soft polar mode was 30% too low. Those tests had phonopy's usual interpolation, and not this one, which hasn't been tested against measurement. It's least sure for the softest sound waves, which it can make too stiff or too soft, and so for the displacements, above all in layers, chains or molecules."}, "notes": ["The force constants are from frozen waves at 6 distinct wavevectors, on a superlattice that is at least 8 Å across.", "The LO–TO splitting is from Born charges and ε∞ found by perturbation theory with r²SCAN.", "On a superlattice under 10 Å across the displacements may be off by 5% or more, since it has few of the long waves on which they rest.", "The sums over the modes are given whether or not the crystal survives to each temperature, and leave out anharmonicity and thermal expansion.", "An instability between the calculated wavevectors could be missed, as could a weak one to a uniform strain.", "The Debye temperature is that of a Debye spectrum with the same mean frequency, and can lie far from the usual one, which rests on the sound waves.", "The values leave out spin–orbit coupling.", "The remaining notes are on the crystal's structure and ground state.", "r²SCAN+rVV10 puts Cu's and Ag's filled d levels too high, so such a compound's gap is typically 0.6 to 1.1 eV too narrow, and can close."], "structure": {"cell": {"a": 4.123, "c": 12.369}, "sites": [["Ag", "1a", 0, 0, 0], ["Al", "1d", 0, 0, 0.5], ["Al", "2f", 0.5, 0.5, 0.2775], ["As", "2g", 0, 0.5, 0.3886], ["Te", "2g", 0, 0.5, 0.8522]], "relaxed_in": "r²SCAN+rVV10", "starting_structure": "a calculated one, made by putting other elements into a structure from the Materials Project or the Crystallography Open Database and relaxing it with the learned potential PET-OMat"}, "values": {"has_imaginary_modes": false, "highest_frequency_cm-1": 381, "optical_frequencies_at_gamma_cm-1": [31, 31, 68, 68, 97, 97, 105, 110, 127, 127, 157, 189, 296, 296, 319, 319, 336, 336, 357, 376, 381], "frequencies_at_zone_boundary_cm-1": {"X": [20, 42, 47, 49, 76, 84, 88, 102, 121, 121, 125, 155, 161, 191, 194, 300, 321, 327, 328, 334, 334, 339, 349, 353], "Z": [21, 21, 32, 32, 56, 60, 63, 63, 97, 97, 127, 127, 140, 149, 189, 296, 296, 319, 319, 336, 336, 376, 381, 381], "R": [21, 47, 50, 53, 76, 84, 88, 93, 117, 125, 129, 158, 158, 189, 194, 300, 324, 327, 328, 334, 334, 339, 346, 352], "M": [39, 47, 47, 83, 97, 116, 116, 122, 132, 132, 132, 167, 173, 189, 202, 306, 310, 312, 314, 314, 321, 321, 362, 362], "A": [40, 49, 49, 88, 92, 115, 115, 117, 133, 133, 138, 166, 173, 189, 202, 306, 310, 312, 313, 313, 324, 324, 359, 359]}, "dispersion_cm-1": {"(ζ, 0, 0)": {"ζ = 0": [0, 0, 0, 31, 31, 68, 68, 97, 97, 105, 110, 127, 129, 157, 189, 295, 300, 319, 319, 336, 357, 366, 376, 380], "ζ = 1/8*": [19, 25, 33, 34, 51, 67, 71, 96, 97, 117, 119, 127, 133, 158, 187, 296, 304, 320, 321, 336, 353, 363, 371, 376], "ζ = 1/4*": [23, 37, 44, 50, 67, 69, 84, 95, 104, 126, 127, 140, 147, 167, 186, 298, 313, 323, 325, 335, 344, 353, 358, 366], "ζ = 3/8*": [21, 39, 50, 53, 72, 77, 91, 97, 117, 124, 126, 151, 160, 181, 192, 299, 319, 326, 328, 334, 336, 343, 349, 357], "ζ = 1/2": [20, 42, 47, 49, 76, 84, 88, 102, 121, 121, 125, 155, 161, 191, 194, 300, 321, 327, 328, 334, 334, 339, 349, 353]}, "(ζ, ζ, 0)": {"ζ = 0": [0, 0, 0, 31, 31, 68, 68, 97, 97, 105, 110, 127, 129, 157, 189, 295, 300, 319, 319, 336, 357, 366, 376, 380], "ζ = 1/8*": [22, 32, 33, 48, 63, 68, 75, 103, 106, 117, 121, 131, 136, 159, 186, 302, 303, 320, 323, 332, 352, 360, 366, 372], "ζ = 1/4*": [32, 38, 48, 67, 82, 86, 106, 117, 119, 127, 139, 150, 153, 167, 184, 309, 313, 322, 323, 335, 338, 339, 342, 365], "ζ = 3/8*": [38, 47, 48, 85, 88, 101, 119, 120, 128, 136, 137, 164, 172, 180, 194, 312, 313, 315, 317, 318, 323, 326, 352, 362], "ζ = 1/2": [39, 47, 47, 83, 97, 116, 116, 122, 132, 132, 132, 167, 173, 189, 202, 306, 310, 312, 314, 314, 321, 321, 362, 362]}, "(0, 0, ζ)": {"ζ = 0": [0, 0, 0, 31, 31, 68, 68, 97, 97, 105, 111, 127, 127, 159, 189, 295, 295, 319, 319, 336, 336, 376, 380, 381], "ζ = 1/8*": [8, 8, 15, 32, 32, 67, 67, 96, 97, 97, 119, 127, 127, 158, 189, 295, 295, 319, 319, 336, 336, 376, 381, 381], "ζ = 1/4*": [14, 14, 29, 32, 32, 66, 66, 84, 97, 97, 127, 127, 128, 155, 189, 296, 296, 319, 319, 336, 336, 376, 381, 381], "ζ = 3/8*": [19, 19, 32, 32, 44, 64, 64, 71, 97, 97, 127, 127, 135, 151, 189, 296, 296, 319, 319, 336, 336, 376, 381, 381], "ζ = 1/2": [21, 21, 32, 32, 56, 60, 63, 63, 97, 97, 127, 127, 140, 149, 189, 296, 296, 319, 319, 336, 336, 376, 381, 381]}}, "density_of_states": {"bin_width_cm-1": 20, "percent_of_modes": [0, 7, 8, 6, 8, 8, 11, 5, 5, 6, 0, 0, 0, 0, 1, 9, 15, 8, 3, 0]}, "mean_frequency_cm-1": 191, "mean_frequency_by_element_cm-1": {"Ag": 82, "Al": 293, "As": 170, "Te": 112}, "debye_temperature_of_the_mean_frequency_K": 365, "widest_gap_cm-1": 93, "branch_groups": [{"branches": 15, "range_cm-1": [0, 202], "kinetic_energy_percent": {"Te": 38, "As": 32, "Ag": 20, "Al": 10}}, {"branches": 9, "range_cm-1": [295, 381], "kinetic_energy_percent": {"Al": 83, "As": 14}}], "zero_point_energy_meV_per_atom": 35.4, "vibrational_free_energy_meV_per_atom": {"50 K": 34, "100 K": 29, "200 K": 9, "298 K": -22, "600 K": -158, "1000 K": -397}, "vibrational_entropy_J_per_K_mol_atoms": {"50 K": 5.6, "100 K": 13.3, "200 K": 25.6, "298 K": 34.3, "600 K": 50.9, "1000 K": 63.5}, "isochoric_heat_capacity_J_per_K_mol_atoms": {"50 K": 8.1, "100 K": 14.5, "200 K": 20.7, "298 K": 22.8, "600 K": 24.4, "1000 K": 24.7}, "isochoric_specific_heat_at_298_K_J_per_g_K": 0.307, "mean_on_site_force_constant_N_per_m": {"Ag": 58, "Al": 149, "As": 164, "Te": 127}, "rms_displacement_along_one_axis_at_298_K_Å": {"Ag": 0.179, "Al": 0.105, "As": 0.097, "Te": 0.122}, "rms_displacement_along_one_axis_at_0_K_Å": {"Ag": 0.054, "Al": 0.053, "As": 0.043, "Te": 0.042}, "rms_displacement_by_axis_at_298_K_Å": {"Ag": {"c": 0.145, "perpendicular to c": 0.193}, "Al": {"c": 0.109, "perpendicular to c": 0.103}, "As": {"c": 0.103, "perpendicular to c": 0.094}, "Te": {"c": 0.112, "perpendicular to c": 0.127}}}, "ground_state": {"method": "r²SCAN+rVV10", "program": "dft", "energy_above_hull_meV_per_atom": 32, "magnetic_order": "none"}, "notes_on_the_results": {"notes": ["For the interpolation, each force constant, apart from the dipoles' part, which is summed by Ewald's method, is shared among its pair's periodic images, with weights that fall as the seventh power of their distance, and the shares are then adjusted to meet Born and Huang's conditions of rotational invariance and zero stress. That leaves the modes at the superlattice's own wavevectors as they were calculated.", "The optical frequencies at Γ are without the shift of the longitudinal modes, which takes none above the highest.", "The zone's boundary is listed only where a wave doubles the cell. The softest mode there has 58% of its kinetic energy on Ag and 42% on Te, and moves the atoms mostly perpendicular to c. Ag moves furthest.", "The dispersion's lines are in the reciprocal axes of the conventional cell, and run from Γ up to the wave that doubles the primitive cell. A point with * is interpolated, which is least sure for the lowest branches, and can make a real mode imaginary, or an imaginary one real. At ζ = 0 the longitudinal modes have their shift for that direction. On a superlattice under 10 Å across, a low mode with * can be off by half or more, as one was in our test of HfVGe."]}, "run_times": {"this_property": ["r²SCAN+rVV10 single point (8 atoms, 128 k-points): 21 s on 4 vCPUs (AMD EPYC).", "r²SCAN+rVV10 single point, 37 runs: from 8 s (8 atoms, 128 k-points) to 24 s (16 atoms, 64 k-points) on 16 vCPUs (AMD EPYC), summing to 10 min.", "r²SCAN DFPT permittivity and Born charges with their ground state (8 atoms, 128 k-points, 432-point k-mesh for the density and further k-points of its own for the field's response): 34 s on 16 vCPUs (AMD EPYC).", "phonopy, phonon spectrum and thermal properties from given force constants (8 atoms): 2 s on 4 vCPUs (AMD EPYC).", "phonopy, phonon spectrum and thermal properties from given force constants (8 atoms): 4 s on 1 vCPU (Intel Xeon).", "phonopy, phonon density of states from given force constants (8 atoms): 1 s on 1 vCPU (Intel Xeon).", "phonopy, phonon dispersion from given force constants (8 atoms): 1 s on 1 vCPU (Intel Xeon).", "Together these used 2.8 vCPU-hours."]}}